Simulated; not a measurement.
{"formula": "Ba4Zr3TiO12", "space_group": "P4/mmm", "property": "phonon spectrum", "method": {"name": "harmonic phonons by finite displacements in r²SCAN", "program": "Our DFT code for the forces and phonopy 4.13 for the interpolation, with our own scripts for the force constants and sums", "known_error": "In our tests of r²SCAN, 11 of 136 crystals with a measured structure had an imaginary mode, and in 7 crystals whose lowest mode was at 20i to 73i cm⁻¹, VASP's lay within 9 cm⁻¹ of it."}, "notes": ["The force constants are from frozen waves at 8 distinct wavevectors, on a superlattice that is at least 11 Å across.", "The LO–TO splitting is from Born charges and ε∞ found by perturbation theory in our DFT code with r²SCAN.", "The optical frequencies at Γ are without the shift of the longitudinal modes.", "The zone's boundary is listed only where a wave doubles the cell.", "The dispersion's lines are in the reciprocal axes of the conventional cell, and run from Γ up to the wave that doubles the primitive cell. A point with * is interpolated, which is least sure for the lowest branches, and can make a real mode imaginary. At ζ = 0 the longitudinal modes have their shift for that direction.", "A negative frequency is an imaginary one.", "The remaining notes are on the crystal's structure and ground state.", "The gap in r²SCAN is typically 20 to 30% too narrow, by our tests."], "caution": "Some of these results are doubtful; see the notes after them.", "structure": {"cell": {"a": 4.165, "c": 16.566}, "sites": [["Ba", "2g", 0, 0, 0.1278], ["Ba", "2g", 0, 0, 0.3831], ["Zr", "1c", 0.5, 0.5, 0], ["Zr", "2h", 0.5, 0.5, 0.2546], ["Ti", "1d", 0.5, 0.5, 0.5], ["O", "2e", 0, 0.5, 0.5], ["O", "2f", 0, 0.5, 0], ["O", "2h", 0.5, 0.5, 0.1276], ["O", "2h", 0.5, 0.5, 0.3836], ["O", "4i", 0, 0.5, 0.2544]], "relaxed_in": "r²SCAN", "starting_structure": "a calculated one from the Materials Project"}, "values": {"has_imaginary_modes": true, "most_imaginary_frequency_cm-1": -324, "most_imaginary_at": "Γ", "highest_frequency_cm-1": 819, "optical_frequencies_at_gamma_cm-1": [-324, -324, 66, 66, 67, 67, 89, 89, 104, 112, 112, 118, 118, 126, 126, 127, 127, 140, 157, 157, 170, 182, 188, 197, 200, 200, 205, 205, 205, 207, 207, 216, 229, 229, 250, 254, 254, 264, 264, 292, 292, 320, 403, 418, 422, 422, 480, 505, 510, 510, 513, 513, 520, 520, 699, 711, 720], "highest_longitudinal_frequency_at_gamma_cm-1": 730, "frequencies_at_zone_boundary_cm-1": {"Z": [-324, -324, 38, 38, 38, 38, 66, 67, 82, 82, 84, 84, 118, 118, 126, 126, 127, 127, 127, 137, 151, 157, 157, 159, 189, 200, 200, 202, 205, 205, 207, 207, 209, 217, 230, 230, 249, 250, 250, 270, 270, 291, 291, 320, 385, 398, 421, 422, 422, 495, 510, 510, 513, 513, 520, 520, 688, 702, 709, 730], "X": [-317, 86, 86, 86, 86, 88, 90, 90, 91, 92, 98, 101, 104, 126, 127, 134, 140, 145, 159, 179, 180, 180, 193, 198, 216, 223, 227, 231, 246, 257, 263, 265, 266, 269, 274, 275, 277, 302, 309, 326, 332, 339, 363, 373, 406, 419, 428, 435, 446, 460, 474, 495, 498, 507, 521, 542, 662, 757, 770, 780], "R": [-317, 86, 86, 86, 86, 89, 90, 90, 92, 92, 95, 109, 109, 112, 130, 136, 143, 146, 149, 165, 197, 199, 203, 212, 214, 218, 224, 231, 233, 241, 244, 265, 269, 272, 275, 278, 300, 300, 311, 316, 326, 353, 358, 373, 404, 421, 427, 433, 448, 474, 474, 495, 498, 507, 507, 546, 662, 757, 770, 781], "M": [-44, 46, 56, 65, 65, 86, 86, 88, 97, 97, 98, 99, 101, 101, 109, 109, 116, 135, 148, 148, 169, 169, 203, 217, 224, 224, 232, 256, 283, 283, 308, 308, 317, 317, 319, 319, 361, 361, 365, 365, 374, 376, 379, 379, 393, 401, 403, 403, 416, 434, 434, 499, 524, 567, 569, 575, 678, 805, 813, 818], "A": [-44, 43, 57, 73, 73, 89, 90, 90, 93, 94, 94, 102, 104, 104, 108, 108, 116, 123, 123, 160, 181, 203, 203, 203, 203, 203, 232, 271, 288, 288, 306, 306, 316, 316, 320, 320, 361, 361, 365, 365, 375, 378, 379, 379, 386, 403, 403, 406, 412, 434, 445, 489, 527, 567, 569, 575, 678, 805, 812, 819]}, "dispersion_cm-1": {"(ζ, 0, 0)": {"ζ = 0": [-324, -251, 0, 0, 0, 66, 66, 67, 68, 89, 89, 104, 112, 112, 118, 126, 126, 126, 127, 137, 140, 157, 167, 170, 182, 188, 197, 200, 205, 205, 205, 206, 207, 216, 218, 229, 250, 254, 254, 264, 264, 292, 292, 320, 387, 403, 418, 422, 424, 480, 505, 510, 512, 513, 513, 520, 697, 699, 711, 720], "ζ = 1/4*": [-313, 45, 62, 69, 75, 80, 83, 87, 88, 89, 101, 106, 106, 128, 131, 142, 144, 145, 147, 172, 176, 183, 184, 184, 191, 197, 199, 202, 217, 232, 235, 239, 239, 243, 247, 261, 263, 284, 285, 290, 297, 300, 303, 374, 402, 410, 411, 414, 448, 470, 484, 510, 513, 518, 522, 532, 679, 741, 748, 749], "ζ = 1/2": [-317, 86, 86, 86, 86, 88, 90, 90, 91, 92, 98, 101, 104, 126, 127, 134, 140, 145, 159, 179, 180, 180, 193, 198, 216, 223, 227, 231, 246, 257, 263, 265, 266, 269, 274, 275, 277, 302, 309, 326, 332, 339, 363, 373, 406, 419, 428, 435, 446, 460, 474, 495, 498, 507, 521, 542, 662, 757, 770, 780]}, "(ζ, ζ, 0)": {"ζ = 0": [-324, -251, 0, 0, 0, 66, 66, 67, 68, 89, 89, 104, 112, 112, 118, 126, 126, 126, 127, 137, 140, 157, 167, 170, 182, 188, 197, 200, 205, 205, 205, 206, 207, 216, 218, 229, 250, 254, 254, 264, 264, 292, 292, 320, 387, 403, 418, 422, 424, 480, 505, 510, 512, 513, 513, 520, 697, 699, 711, 720], "ζ = 1/4": [-164, 74, 77, 81, 86, 87, 89, 90, 91, 94, 95, 100, 107, 135, 136, 143, 150, 150, 150, 150, 159, 185, 188, 191, 196, 219, 219, 222, 232, 240, 245, 246, 253, 266, 271, 284, 289, 312, 321, 322, 329, 339, 350, 377, 400, 406, 406, 413, 450, 459, 467, 513, 530, 543, 545, 552, 673, 768, 777, 780], "ζ = 1/2": [-44, 46, 56, 65, 65, 86, 86, 88, 97, 97, 98, 99, 101, 101, 109, 109, 116, 135, 148, 148, 169, 169, 203, 217, 224, 224, 232, 256, 283, 283, 308, 308, 317, 317, 319, 319, 361, 361, 365, 365, 374, 376, 379, 379, 393, 401, 403, 403, 416, 434, 434, 499, 524, 567, 569, 575, 678, 805, 813, 818]}, "(0, 0, ζ)": {"ζ = 0": [-324, -324, 0, 0, 0, 66, 66, 67, 67, 89, 89, 106, 112, 118, 118, 126, 126, 127, 127, 140, 140, 157, 157, 182, 188, 197, 200, 200, 205, 205, 205, 207, 207, 216, 229, 229, 250, 254, 254, 264, 264, 292, 292, 320, 383, 403, 418, 422, 422, 495, 510, 510, 513, 513, 520, 520, 689, 699, 711, 730], "ζ = 1/4*": [-324, -324, 20, 20, 36, 54, 54, 76, 76, 88, 88, 91, 118, 118, 122, 126, 126, 127, 127, 139, 144, 157, 157, 171, 189, 200, 200, 203, 204, 205, 205, 207, 207, 216, 230, 230, 249, 251, 251, 267, 267, 292, 292, 320, 384, 401, 420, 422, 422, 495, 510, 510, 513, 513, 520, 520, 689, 700, 711, 730], "ζ = 1/2": [-324, -324, 38, 38, 38, 38, 66, 67, 82, 82, 84, 84, 118, 118, 126, 126, 127, 127, 127, 137, 151, 157, 157, 159, 189, 200, 200, 202, 205, 205, 207, 207, 209, 217, 230, 230, 249, 250, 250, 270, 270, 291, 291, 320, 385, 398, 421, 422, 422, 495, 510, 510, 513, 513, 520, 520, 688, 702, 709, 730]}}, "density_of_states": {"bin_width_cm-1": 50, "percent_of_modes": [1, 16, 11, 12, 10, 10, 8, 5, 7, 3, 7, 1, 0, 2, 1, 3, 1], "percent_imaginary": 1.8}, "mean_frequency_cm-1": null, "zero_point_energy_meV_per_atom": null, "vibrational_entropy_J_per_K_mol_atoms": null, "isochoric_heat_capacity_J_per_K_mol_atoms": null}, "ground_state": {"method": "r²SCAN", "program": "our DFT code", "energy_above_hull_meV_per_atom": 12, "magnetic_order": "none"}, "notes_on_the_results": {"notes": ["There are imaginary modes at 8 of the 8 wavevectors that were calculated. The lowest calculated mode is 324i cm⁻¹ at Γ. It has 52% of its kinetic energy on O and 48% on Ti, and moves the atoms mostly perpendicular to c. O moves furthest. So the crystal would distort at 0 K.", "The sums over the modes don't count as values, since they need every mode to be real. With every imaginary mode, which is 1.8% of all, taken as a real one of the same size, the sums over the zone give a mean frequency of 286 cm⁻¹, a zero-point energy of 53.2 meV per atom, and at 298 K an entropy of 24.7 and a heat capacity of 20.7 J/(K·mol of atoms). The lowest gap in the spectrum runs from 575 to 662 cm⁻¹."]}, "run_times": {"this_property": ["Our DFT code, r²SCAN single point (20 atoms, 128 k-points): 29 s on 4 vCPUs (AMD EPYC).", "Our DFT code, r²SCAN single point, 40 runs: from 15 s (20 atoms, 128 k-points) to 61 s (40 atoms, 64 k-points) on 16 vCPUs (AMD EPYC), summing to 20 min.", "Our DFT code, r²SCAN single point, 8 runs: from 19 s (40 atoms, 64 k-points) to 51 s (80 atoms, 32 k-points) on 16 vCPUs (AMD EPYC), summing to 4.2 min.", "Our DFT code, r²SCAN single point, 30 runs: from 82 s (40 atoms, 64 k-points) to 8.1 min (80 atoms, 32 k-points) on 4 vCPUs, summing to 99 min.", "Our DFT code, r²SCAN single point, 3 runs: from 4 s (40 atoms, 64 k-points) to 5 s (80 atoms, 32 k-points) on one H100 GPU, summing to 13 s.", "Our DFT code, r²SCAN DFPT permittivity and Born charges with their ground state (20 atoms, 50 k-points, further k-points of its own for the field's response): 18 s on 16 vCPUs (AMD EPYC).", "phonopy, phonon spectrum and thermal properties from given force constants (20 atoms): 6 s on 4 vCPUs (Intel Xeon).", "phonopy, phonon density of states from given force constants (20 atoms): 2 s on 4 vCPUs (AMD EPYC).", "phonopy, phonon dispersion from given force constants (20 atoms): 2 s on 4 vCPUs (Intel Xeon).", "Together these used 13 vCPU-hours and 13 s of an H100."]}}